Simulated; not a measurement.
{"formula": "Ca2Si", "space_group": "Pnma", "property": "Seebeck coefficient against doping and temperature", "of": {"carriers": "electrons"}, "method": {"name": "Boltzmann equation at a constant relaxation time, on r²SCAN's bands with spin–orbit coupling", "program": "The DFT code and BoltzTraP2 26.3.1", "known_error": "In our tests on 18 doped crystals with gaps under 1 eV in r²SCAN, it missed 76 measured coefficients by 24 μV/K in the median, and nine in ten by under 100. Our checks add no k-points between the lines that a note describes, so a value can occasionally be off by several times what they show, above all where many bands cross near an edge, as in a supercell."}, "notes": ["The undoped values hang on the gap, and the coefficient above all on the assumption that electrons and holes have the same relaxation time. At 300 K they hold only for a perfect crystal, since a real one's defects can outnumber so few carriers.", "Each mass is that of one parabolic band with as many electrons and the same conductivity or Seebeck coefficient. Those are of the electrons alone, and count the undoped crystal's own among them.", "The values without an axis are for grains of all orientations side by side.", "While one sign of carrier conducts, the coefficient depends on how the relaxation time changes with energy, and not on its length. The second set of values has scattering in proportion to the density of states, which in doped crystals missed measurements by more, nearly always falling short, and sometimes had the wrong sign.", "Doping only moves the Fermi level in the static crystal's bands, which is crude at 10²¹ per cm³. Phonon drag and polarons are left out, and whether the crystal can be so doped or so heated isn't calculated."], "caution": "Some of these results are doubtful; see the notes after them.", "structure": {"cell": {"a": 7.619, "b": 4.815, "c": 9.007}, "sites": [["Ca", "4c", 0.0194, 0.25, 0.1776], ["Ca", "4c", 0.1537, 0.25, 0.5751], ["Si", "4c", 0.2534, 0.25, 0.8958]], "relaxed_in": "r²SCAN", "starting_structure": "a calculated one from the Materials Project"}, "values": {"net_doping_per_cm3": [1e+18, 1e+19, 1e+20, 1e+21], "seebeck_coefficient_microvolt_per_K": {"300 K": [-371, -184, -76, -37], "600 K": [-461, -299, -157, -77], "900 K": [-233, -357, -226, -110]}, "seebeck_coefficient_with_scattering_by_density_of_states_microvolt_per_K": {"300 K": [-321, -137, 1, 1], "600 K": [-395, -212, -44, 3], "900 K": [-275, -259, -95, 0]}, "seebeck_coefficient_by_axis_microvolt_per_K": {"a": {"300 K": [-375, -189, -84, -49], "600 K": [-390, -314, -177, -96], "900 K": [68, -301, -252, -128]}, "b": {"300 K": [-368, -181, -64, -38], "600 K": [-469, -284, -137, -72], "900 K": [-386, -359, -204, -101]}, "c": {"300 K": [-379, -194, -110, -28], "600 K": [-507, -341, -198, -68], "900 K": [-325, -406, -258, -109]}}, "conductivity_over_relaxation_time_1e18_per_ohm_m_s": {"300 K": [0.093, 0.91, 7.4, 45], "600 K": [0.085, 0.78, 6.7, 42], "900 K": [0.29, 0.7, 5.7, 38]}, "conductivity_over_relaxation_time_by_axis_1e18_per_ohm_m_s": {"a": {"300 K": [0.043, 0.43, 3.8, 31], "600 K": [0.045, 0.39, 3.6, 30], "900 K": [0.27, 0.42, 3.3, 27]}, "b": {"300 K": [0.2, 1.9, 14, 65], "600 K": [0.17, 1.6, 12, 61], "900 K": [0.43, 1.2, 9.8, 56]}, "c": {"300 K": [0.039, 0.39, 4.0, 40], "600 K": [0.042, 0.4, 4.2, 35], "900 K": [0.16, 0.43, 3.9, 31]}}, "undoped_seebeck_coefficient_microvolt_per_K": {"300 K": -282, "600 K": -186, "900 K": -176}, "undoped_seebeck_coefficient_with_scattering_by_density_of_states_microvolt_per_K": {"300 K": -720, "600 K": -384, "900 K": -258}, "undoped_seebeck_coefficient_by_axis_microvolt_per_K": {"a": {"300 K": 569, "600 K": 286, "900 K": 140}, "b": {"300 K": -902, "600 K": -507, "900 K": -373}, "c": {"300 K": -427, "600 K": -294, "900 K": -276}}, "undoped_conductivity_over_relaxation_time_1e18_per_ohm_m_s": {"300 K": 5.1e-05, "600 K": 0.025, "900 K": 0.27}, "undoped_conductivity_over_relaxation_time_by_axis_1e18_per_ohm_m_s": {"a": {"300 K": 5.8e-05, "600 K": 0.027, "900 K": 0.28}, "b": {"300 K": 7.5e-05, "600 K": 0.037, "900 K": 0.37}, "c": {"300 K": 1.9e-05, "600 K": 0.011, "900 K": 0.15}}, "undoped_carriers_of_each_sign_per_cm3": {"300 K": 360000000000000.0, "600 K": 2.1e+17, "900 K": 2.9e+18}, "fermi_level_above_the_conduction_band_bottom_eV": {"300 K": [-0.05, 0.03, 0.17, 0.39], "600 K": [-0.15, -0.03, 0.13, 0.37], "900 K": [-0.21, -0.12, 0.07, 0.34]}, "conductivity_mass_in_electron_masses": {"300 K": [0.3, 0.31, 0.38, 0.62], "600 K": [0.35, 0.36, 0.42, 0.67], "900 K": [0.44, 0.45, 0.5, 0.74]}, "seebeck_mass_in_electron_masses": {"300 K": [0.38, 0.39, 0.56, 1.3], "600 K": [0.49, 0.51, 0.7, 1.3], "900 K": [0.71, 0.72, 0.86, 1.3]}, "highest_power_factor_over_relaxation_time_1e10_W_per_m_K2_s": {"300 K": 8.7, "600 K": 26, "900 K": 46}, "doping_at_that_power_factor_per_cm3": {"300 K": 5e+20, "600 K": 6e+20, "900 K": 8e+20}, "seebeck_coefficient_at_that_power_factor_microvolt_per_K": {"300 K": -57, "600 K": -96, "900 K": -122}, "with_a_coefficient_of_at_least_100_microvolt_per_K": {"highest_power_factor_over_relaxation_time_1e10_W_per_m_K2_s": {"300 K": 3.3, "600 K": 26}, "doping_at_that_power_factor_per_cm3": {"300 K": 3e+19, "600 K": 5e+20}, "seebeck_coefficient_at_that_power_factor_microvolt_per_K": {"300 K": -123, "600 K": -100}}, "gap_of_these_bands_eV": 0.54}, "ground_state": {"method": "r²SCAN", "program": "dft", "energy_above_hull_meV_per_atom": 0, "magnetic_order": "none"}, "notes_on_the_results": {"notes": ["The undoped crystal's own electrons and holes change the coefficient by 10 μV/K or more up to 10¹⁸ per cm³ at 600 K and up to 10¹⁹ at 900 K, and the second set's often at heavier doping and lower temperature too. Those values hang on the gap, and on giving electrons and holes the same relaxation time. r²SCAN usually makes a gap too narrow. HSE06 gives these bands a gap of 0.71 eV.", "The bands have a gap of 0.54 eV, against a gap of 0.54 eV without spin–orbit coupling.", "Within 0.3 eV of their bottom, the conduction bands have minima at Γ (one valley), at the zone-boundary point k = (0, 0.5, 0.5) (one valley, shared by 2 bands, 0.18 eV higher) and at a point near k = (0, 0.38, 0) (2 valleys, 0.26 eV higher). Here k is in the reciprocal axes of the conventional cell. Valleys with a barrier of under 15 meV between them count as one. Where two bands cross, the interpolation can make the crossing look like a valley.", "The sums count the calculated bands' states within 1.2 eV of the band edges, with BoltzTraP2's limit on the Fermi function's argument (fd._FD_XMAX) set to 60. For the second set, our script finds the mean squared velocity at each energy in bins of 0.005 meV, on up to eight randomly shifted k-meshes.", "BoltzTraP2 interpolated the bands from 620 k-points that symmetry leaves distinct, and misses further points near the edges by about 1 meV. The crystal's lattice planes lie up to 9.0 Å apart, so each k-point near a band edge was put on a line of 12 across the zone, at right angles to those planes. As a check, the sums were repeated with lines of half as many, and with a Fourier series that is smoother from one line to the next, each time with other random shifts. That changes the given tables of Seebeck coefficients and conductivities by 5% or less, with a coefficient's size taken as at least 86 μV/K and at most 500.", "The highest power factor is sought among the dopings of 10¹⁷ to 10²¹ per cm³ that give the coefficient the carriers' own sign, and leave the Fermi level within 0.5 eV of the gap. At 300 and 600 K its coefficient is under 100 μV/K in size, so the carriers' own conduction of heat would leave a poor thermoelectric.", "The remaining notes are on the crystal's structure and ground state.", "At its size, the gap in r²SCAN is typically 20 to 40% too narrow, by our tests, and can be under half the real one."]}, "run_times": {"this_property": ["r²SCAN+SOC single point with band energies, 4 runs (12 atoms, 60 k-points): from 16 s (bands at 36 k-points) to 36 s (bands at 90 k-points) on 16 vCPUs (AMD EPYC), summing to 1.8 min.", "r²SCAN+SOC single point with band energies, 2 runs (12 atoms, 60 k-points, bands at 208 k-points): 2.2 to 2.3 min each on 16 vCPUs (Intel Xeon).", "BoltzTraP2, band interpolation and Boltzmann transport, 3 runs (12 atoms, 16 bands): from 12 s to 23 s (both of those: 620 irreducible k-points) on 4 vCPUs (AMD EPYC), summing to 52 s.", "BoltzTraP2, band interpolation and search for valleys (12 atoms, 16 bands, 210 irreducible k-points): 5 s on 4 vCPUs (Intel Xeon).", "Together these used 1.7 vCPU-hours."]}}